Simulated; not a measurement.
{"formula": "LaYTe2", "space_group": "R3m", "property": "plasma frequency and Fermi velocity", "method": {"name": "r²SCAN+rVV10", "program": "The DFT code and BoltzTraP2 26.3.1", "known_error": "In our tests on 28 metals, its plasma frequencies missed the measured ones by 13% in the median and were mostly too high, most of all in the magnets Fe and FeSn, at 1.7 and 2.6 times the measured."}, "notes": ["BoltzTraP2 interpolated the bands from 169 irreducible k-points. The sums over the Fermi surface are at 300 K, without spin–orbit coupling. The plasma frequency is Drude's, unscreened. All electrons are taken to have one mean free path λ, which isn't calculated. Correlations that make electrons heavier are left out."], "values": {"plasma_frequency_eV": 1.94, "rms_fermi_velocity_1e5_m_per_s": 3.52, "resistivity_times_mean_free_path_1e-16_ohm_m2": 48.5, "lowest_plasma_frequency_eV": 1.66, "highest_plasma_frequency_eV": 2.07, "resistivity_times_mean_free_path_along_best_axis_1e-16_ohm_m2": 44.7, "resistivity_times_mean_free_path_along_worst_axis_1e-16_ohm_m2": 58.6}, "structure": {"cell": {"a": 4.331, "c": 23.245}, "sites": [["La", "3a", 0, 0, 0], ["Y", "3a", 0, 0, 0.1745], ["Te", "3a", 0, 0, 0.5808], ["Te", "3a", 0, 0, 0.7599]], "relaxed_in": "r²SCAN+rVV10", "starting_structure": "a calculated one from the Alexandria database"}, "ground_state": {"method": "r²SCAN+rVV10", "program": "dft", "energy_above_hull_meV_per_atom": 14, "magnetic_order": "none"}, "notes_on_the_results": {"notes": ["The plasma frequency is 2.07 eV in the ab plane and 1.66 along c, with a root mean square of 1.94. On their own k-mesh, these sums have 0.37 states per eV and atom at the Fermi level.", "The resistivity times λ is 44.7 × 10⁻¹⁶ Ω m² in the ab plane and 58.6 along c, with a harmonic mean of 48.5."]}, "run_times": {"this_property": ["r²SCAN+rVV10 single point with band energies, 2 runs (4 atoms, 392 k-points): 14 s (bands at 66 k-points) and 18 s (bands at 169 k-points) on 4 vCPUs (AMD EPYC).", "r²SCAN+rVV10 single point with band energies (4 atoms, 392 k-points, bands at 320 k-points): 11 s on 16 vCPUs (AMD EPYC).", "BoltzTraP2, band interpolation and Boltzmann transport, 2 runs (4 atoms, 3 bands): 3 s (66 irreducible k-points) and 3 s (169 irreducible k-points) on 4 vCPUs (AMD EPYC).", "Together these used 5.5 vCPU-minutes."]}}